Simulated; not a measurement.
{"formula": "Cu2Zn2Ga", "space_group": "C2/m", "property": "Bader charges", "method": {"name": "r²SCAN, with Bader's analysis of the density", "program": "our DFT code", "known_error": "In our tests on over 100 crystals, our DFT code's and VASP's mean charges of an element differed by 0.01 e in the median, and by about 0.3 e at most, in perchlorates, where our DFT code's match a calculation with all the electrons."}, "notes": ["A Bader charge is not an oxidation state: in a salt it's usually smaller, and in an alloy it also counts how the atoms share the space.", "Our own script averages the atoms' charges, and gives any maximum of the density on a bond between two like atoms of a non-metal or metalloid to those atoms.", "Electrons between the atoms, as in an electride, count as an atom's unless the density has a maximum there."], "structure": {"cell": {"a": 8.16, "b": 3.738, "c": 5.869, "beta": 133.2}, "sites": [["Cu", "4i", 0.3997, 0, 0.2001], ["Zn", "4i", 0.1971, 0, 0.6019], ["Ga", "2a", 0, 0, 0]], "relaxed_in": "r²SCAN", "starting_structure": "a calculated one from the Alexandria database"}, "values": {"mean_charges_e": {"Cu": -0.14, "Zn": 0.12, "Ga": 0.04}, "mean_basin_volumes_Å3": {"Cu": 12.8, "Zn": 12.7, "Ga": 14.2}}, "ground_state": {"method": "r²SCAN", "program": "our DFT code", "energy_above_hull_meV_per_atom": 82, "magnetic_order": "none"}, "notes_on_the_results": {"notes": ["The remaining notes are on the crystal's structure and ground state.", "The crystal's relaxation began in space group P-1 with 5 atoms in the primitive cell, and ended within 0.03 Å of the higher symmetry of space group C2/m."]}, "run_times": {"this_property": ["Our DFT code, r²SCAN single point with Bader charges (5 atoms, 1,573 k-points): 12 s on 16 vCPUs (AMD EPYC)."]}}